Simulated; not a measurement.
{"formula": "Cs2ZnPb", "space_group": "Cmcm", "property": "Bader charges", "method": {"name": "r²SCAN, with Bader's analysis of the density", "program": "our DFT code", "known_error": "In our tests on over 100 crystals, our DFT code's and VASP's mean charges of an element differed by 0.01 e in the median, and by about 0.3 e at most, in perchlorates, where our DFT code's match a calculation with all the electrons."}, "notes": ["A Bader charge is not an oxidation state: in a salt it's usually smaller, and in an alloy it also counts how the atoms share the space.", "Our own script averages the atoms' charges, and gives any maximum of the density on a bond between two like atoms of a non-metal or metalloid to those atoms.", "The values leave out spin–orbit coupling."], "caution": "The crystal's structure or ground state is in some doubt; see the notes after the results.", "structure": {"cell": {"a": 12.179, "b": 8.303, "c": 7.173}, "sites": [["Cs", "8g", 0.1646, 0.3354, 0.25], ["Zn", "4a", 0, 0, 0], ["Pb", "4c", 0, 0.7651, 0.25]], "relaxed_in": "r²SCAN", "starting_structure": "a calculated one from the Open Quantum Materials Database"}, "values": {"mean_charges_e": {"Cs": 0.66, "Zn": -0.23, "Pb": -1.1}, "mean_basin_volumes_Å3": {"Cs": 45.3, "Zn": 33.6, "Pb": 57.0}}, "ground_state": {"method": "r²SCAN", "program": "our DFT code", "energy_above_hull_meV_per_atom": 0, "magnetic_order": "none"}, "notes_on_the_results": {"notes": ["The remaining notes are on the crystal's structure and ground state.", "Spin–orbit coupling narrows the gap in r²SCAN little, if at all. In our tests on such compounds of Pb, Bi or Po, that gap was typically 20 to 30% narrower than HSE06's, which may itself be too wide."]}, "run_times": {"this_property": ["Our DFT code, r²SCAN single point with Bader charges (8 atoms, 120 k-points): 48 s on 4 vCPUs (Intel Xeon)."]}}